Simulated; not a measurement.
{"formula": "C12H12Ag2CoN8", "space_group": "P-42_1c", "property": "band gap", "method": {"name": "HSE06, without phonons or spin–orbit coupling", "program": "dft", "known_error": "In our tests on 44 magnetic insulators of 3d metals, HSE06 missed the measured gap, mostly an edge of absorption, by 0.7 eV on average, and was usually too wide."}, "notes": ["The least direct gap is taken within one spin.", "HSE06 can open a false gap in a magnetic chalcogenide, pnictide or intermetallic compound of V, Cr, Fe, Co or Ni that is really a metal, or make a real gap far too wide: in one of our tests three times the measured one.", "Excitations within a partly filled d shell can absorb light far below this gap.", "The remaining notes are on the crystal's structure and ground state.", "r²SCAN+rVV10 can choose the wrong magnetic order, or give one to a crystal that really has none."], "caution": "The crystal's structure or ground state is in some doubt; see the notes after the results.", "structure": {"cell": {"a": 11.271, "c": 5.965}, "sites": [["Ag", "4d", 0, 0.5, 0.1468], ["Co", "2a", 0, 0, 0], ["C", "8e", 0.0159, 0.2444, 0.8136], ["C", "8e", 0.1267, 0.8536, 0.6567], ["C", "8e", 0.1225, 0.7427, 0.5628], ["N", "8e", -0.0388, 0.1389, 0.8157], ["N", "8e", 0.0315, 0.6809, 0.6631], ["H", "8e", 0.0722, 0.1841, 0.3792], ["H", "8e", 0.0908, 0.2661, 0.919], ["H", "8e", 0.1766, 0.7042, 0.4327]], "relaxed_in": "r²SCAN+rVV10", "starting_structure": "a measured one from the Crystallography Open Database"}, "values": {"band_gap_eV": 4.43, "gap_type": "between opposite spins", "valence_top_at": "M", "conduction_bottom_at": "Γ", "least_direct_gap_eV": 4.45, "least_direct_gap_at": "Γ"}, "ground_state": {"method": "r²SCAN+rVV10", "program": "dft", "energy_above_hull_meV_per_atom": 195, "band_gap_eV": 2.57, "magnetic_order": "ferromagnetic", "kind_of_order_is_decided_in_this_method": false}, "notes_on_the_results": {"notes": ["The valence top is in the majority spin, and the conduction bottom in the other.", "The remaining notes are on the crystal's structure and ground state.", "The crystal's relaxation moved far from the starting structure.", "The magnetic order is undecided, since the lowest states are too close to rank with confidence."]}, "run_times": {"this_property": ["HSE06 single point with band energies (70 atoms, 12 k-points, bands at 5 k-points, spin-polarised): 1.8 min on 32 vCPUs (AMD EPYC)."]}}